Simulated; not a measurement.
{"formula": "NbFe8Al3", "space_group": "P3m1", "property": "magnetic moments under pressure", "method": {"name": "r²SCAN, from cells of slightly less and more volume with the shape and atoms relaxed, at 0 K", "program": "dft", "known_error": "In our tests of r²SCAN on three strongly magnetic metals, the net moment's fall with pressure was within 12% of the measured one in two of them, but three times too small in YFe₂, and in 29 crystals whose d ln m/d ln V was 1 or more, another meta-GGA found no magnetic order in half, and typically differed by a factor of two in the rest."}, "notes": ["The remaining notes are on the crystal's structure and ground state.", "r²SCAN puts the magnetic metals Cr, Fe and Co too low in energy beside many of their compounds, so one that has been made can seem unstable, most of all where that element is among its competing phases.", "r²SCAN can give a metal moments that are too large, or that the real one lacks, and can choose the wrong order."], "values": {"log_moment_slope_with_log_volume": 1.39, "hydrostatic_bulk_modulus_GPa": 134}, "structure": {"cell": {"a": 4.801, "c": 7.77}, "sites": [["Nb", "1a", 0, 0, 0], ["Fe", "1b", "1/3", "2/3", 0.065], ["Fe", "1b", "1/3", "2/3", 0.567], ["Fe", "3d", 0.165, 0.835, 0.3162], ["Fe", "3d", 0.5021, 0.4979, 0.8136], ["Al", "1a", 0, 0, 0.6222], ["Al", "1c", "2/3", "1/3", 0.1291], ["Al", "1c", "2/3", "1/3", 0.5045]], "relaxed_in": "r²SCAN", "starting_structure": "a calculated one from the Alexandria database"}, "ground_state": {"method": "r²SCAN", "program": "dft", "energy_above_hull_meV_per_atom": 125, "magnetic_order": "ferrimagnetic"}, "notes_on_the_results": {"notes": ["With 2% less and more volume (steps of 0.02 in ln V), and the shape and atoms relaxed, in the same magnetic order, the pressure changes by +2.78 and −2.56 GPa, which is a bulk modulus of 134 GPa. Each 1% of volume changes a by 0.34% and c by 0.32%.", "The integral of the spin density's size, which is 1.82 μB per atom, changes by −2.86% when squeezed and by +2.71% when stretched, so d ln m/d ln V is 1.39. The net moment changes by −0.423 and +0.409 μB per formula unit."]}, "run_times": {"this_property": ["r²SCAN relaxation in a fixed cell, 5 runs (12 atoms, 700 k-points, spin-polarised): from 47 s (4 steps) to 66 s (3 steps) on 16 vCPUs, summing to 4.4 min."]}}